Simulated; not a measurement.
{"formula": "Ba2In5Ga3", "space_group": "P-4m2", "property": "orbital make-up of the electronic states", "method": {"name": "r²SCAN, with Löwdin's projections of the states", "program": "our DFT code", "known_error": "In our tests on 61 crystals, our DFT code and VASP agreed within 0.05 eV on a centre and 1 point on a share nine times in ten, but another choice of orbitals often changes a share by 10 to 60% of itself, and typically moves a centre by 0.1 eV, or by 0.3 for an early metal's d and 0.7 for a metal's p."}, "notes": ["Our DFT code projects the states on free atoms' orbitals, made orthogonal by Löwdin's method, and our own script averages over energy, so counts and shares are approximate.", "A shell's centre is the mean energy of the middle 80% of its filled states, over all its element's atoms, and its marks are the means around their 10% and 90% points. Its count includes its share of the bonds, so a formally empty shell has one too.", "Energies are from the Fermi level, and states are counted down to −17 eV. A shell may have gaps between its marks, so its centre is a mean and needn't be a level. Weight in a distant band can pull a mark far out, and the centre too.", "Densities of states are of both spins, and are converged to about 5%, except beside narrow peaks and in dips. Those at the Fermi level are averaged over about 0.1 eV, so beside a steep edge they take in its tail.", "The rest of the states lies in shells that aren't named, such as most elements' outer s, or in no orbital, as between the atoms. Most metals' empty p shells aren't projected on, so their neighbours' counts and shares take in part of that weight.", "The empty d shell of Ba is projected on for the shares, and not for the counts.", "The d shell of Ba is wide enough to take in part of the neighbours' states, so its weight at the Fermi level can be too high.", "These states are calculated without spin–orbit coupling, which would split Ba 5p and In 5p."], "values": {"filled_shells": {"Ba 5p": {"electrons_per_atom": 5.9, "centre_eV": -14.18, "lower_mark_eV": -14.3, "upper_mark_eV": -13.7}, "In 5s": {"electrons_per_atom": 1.1, "centre_eV": -5.79, "lower_mark_eV": -8.8, "upper_mark_eV": -2.2}, "In 5p": {"electrons_per_atom": 2.2, "centre_eV": -3.12, "lower_mark_eV": -8.2, "upper_mark_eV": -0.8}, "Ga 4s": {"electrons_per_atom": 1.2, "centre_eV": -6.34, "lower_mark_eV": -9.1, "upper_mark_eV": -2.5}, "Ga 4p": {"electrons_per_atom": 2.3, "centre_eV": -3.01, "lower_mark_eV": -7.9, "upper_mark_eV": -0.7}}, "states_at_the_fermi_level_per_eV_per_atom": 0.22, "mean_states_per_eV_per_atom_in_ranges_from_the_fermi_level": {"−1.5 to 0 eV": 0.38, "−0.3 to 0 eV": 0.24, "0 to 0.3 eV": 0.25, "0 to 1.5 eV": 0.43}, "shares_at_the_fermi_level_percent": {"In 5p": 41, "Ga 4p": 24, "Ba 5d": 15, "In 5s": 12, "Ga 4s": 4, "the rest": 4}, "states_at_the_fermi_level_per_eV_per_atom_of_its_element": {"Ba 5d": 0.16, "In 5s": 0.053, "In 5p": 0.18, "Ga 4s": 0.031, "Ga 4p": 0.18}}, "structure": {"cell": {"a": 4.838, "c": 11.608}, "sites": [["Ba", "2g", 0, 0.5, 0.2662], ["In", "1a", 0, 0, 0], ["In", "1b", 0.5, 0.5, 0], ["In", "1c", 0.5, 0.5, 0.5], ["In", "2g", 0, 0.5, 0.8509], ["Ga", "1d", 0, 0, 0.5], ["Ga", "2g", 0, 0.5, 0.6176]], "relaxed_in": "r²SCAN", "starting_structure": "a calculated one from the Alexandria database"}, "ground_state": {"method": "r²SCAN", "program": "our DFT code", "energy_above_hull_meV_per_atom": 20, "magnetic_order": "none"}, "notes_on_the_results": {"notes": ["Within 1.5 eV of the Fermi level the density of states, per eV and atom and averaged over about 0.1 eV, is highest (0.62) at +1.20 eV. Within 1.5 eV of the Fermi level it is lowest (0.19) at −0.05 eV."]}, "run_times": {"this_property": ["Our DFT code, r²SCAN single point with density of states, 2 runs (10 atoms, 192 k-points, 1,176-point k-mesh for the density of states): 37 to 52 s each on 16 vCPUs.", "Of these, the runs added for the analysis of the shells (methods run: r²SCAN) used 14 vCPU-minutes.", "Of these, the runs added for the analysis of the Fermi level (methods run: r²SCAN) used 9.9 vCPU-minutes.", "A calculation may also rest on runs that weren't added for it."]}}